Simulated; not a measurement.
{"formula": "CoO", "space_group": "R-3m", "property": "sound speeds, the Debye temperature, and rough estimates of the thermal conductivity", "method": {"name": "Christoffel's equation for sound, starting from the crystal as relaxed in BLYP", "program": "dft", "run_in": "BLYP", "by_quantity": ["Debye temperature, longitudinal speed of sound, transverse speed of sound: BLYP, from the elastic constants"], "in_general": "The elastic constants, from strained cells in the ground state's own method, give the speeds and the Debye temperature. Cahill's model gives the conductivity of a glass, and Slack's formula a rough one for the crystal, with no scattering calculated and the anharmonicity guessed from Poisson's ratio. In our test on 51 measured crystals, with r²SCAN's elastic constants, Slack's was typically off by a factor of 2.6, either way. The ground state's own program gives the stresses. Our own scripts fit the elastic constants to them, and apply the published formulas.", "caveats": ["The ground state's runs didn't search the filling of the open d or f shell, so a state of lower energy, perhaps with a gap, may have been missed."]}, "structure": {"cell": {"a": 2.904, "c": 7.967}, "sites": [["Co", "3a", 0, 0, 0], ["O", "3b", 0, 0, 0.5]], "relaxed_in": "BLYP", "starting_structure": "a measured one from the Crystallography Open Database"}, "values": {"longitudinal_sound_speed_of_a_polycrystal_in_km/s": 6.25, "shear_sound_speed_of_a_polycrystal_in_km/s": 3.04, "Debye_mean_of_the_sound_speeds_in_km/s": 3.4, "highest_sound_speed_in_any_direction_in_km/s": 7.13, "lowest_sound_speed_in_any_direction_in_km/s": 2.8, "acoustic_impedance_of_a_polycrystal_in_MRayl": 40.1, "Debye_temperature_from_the_elastic_constants_in_K": 475, "least_lattice_thermal_conductivity_at_300_K_by_Cahill's_model_in_W/(m_K)": 1.24, "lattice_thermal_conductivity_at_300_K_by_Slack's_formula_in_W/(m_K)": null}, "notes_on_the_results": {"notes": ["Sound, from the elastic constants by the DFT code's BLYP: in a polycrystal 6.25 km/s lengthwise and 3.04 in shear, from a bulk modulus of 171 GPa, a shear modulus of 59.5 GPa and a density of 6.42 g/cm³. Its acoustic impedance is 40.1 MRayl.", "The three waves' speeds in km/s are 5.81, 3.30 and 2.80 along a; 7.13, 3.29 and 3.29 along c. Over all directions they range from 2.80 to 7.13.", "Debye temperature: 475 K, from a mean speed of 3.40 km/s, which is over the single crystal's directions and weights the slowest waves most.", "Cahill's model gives 1.24 W/(m K) at 300 K for the conductivity that its lattice would have as a glass, which is roughly the least that it could have.", "In BLYP it is a metal, whose electrons carry and scatter heat, so Slack's estimate is left out."]}, "run_times": {"this_calculation": ["BLYP relaxation in a fixed cell for the elastic constants, 5 runs (4 atoms, 25×25×25 k-mesh, spin-polarised, 1 step): 72 s to 4.5 min each on 16 vCPUs (Intel Xeon), summing to 13 min."]}}